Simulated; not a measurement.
{"formula": "PbSe", "space_group": "Fm-3m", "property": "a dopant's or impurity's charge states, levels and formation energy", "of": {"defect": "interstitial Fe"}, "series": ["Guests between the atoms in PbSe (Fm-3m)", "Fe between the atoms in different crystals"], "results": {"r²SCAN+rVV10": {"method": {"name": "r²SCAN+rVV10 supercell at one k-point, searched from several starting structures in PBEsol, corrected for its size, and set against HSE06's band edges, with the energies of the states that are stable or nearly so from a larger supercell of 128 atoms at four k-points", "program": "VASP 6.6.1 for the supercells and the alignment of the band edges, and our DFT code for the host's permittivities, gap in HSE06 and competing phases, with our own scripts for the search, the relaxations and the size correction", "known_error": "As it's run here, against 10 measured levels of interstitials (all in Si or Ge), this method was 0.08 eV off on average, or 7% of the gap (18% at worst), where guessing mid-gap is 27% off. Any that it didn't find in the gap (2) count as at its edge. That passed our mark. For impurities of all sorts it missed our pass mark in Ge, since it lacked over a fifth of the levels and it often mistook the change from one guest to another: 29 levels were 24% of the gap off on average, and mostly too high. The tests of the method as it's run here weren't blind: the calculation, and our rules for which values count, were refined after results on those cases had been seen, though nothing was fitted to them. Formation energies were checked only for 8 interstitial 3d metals in Si, and were 0.43 eV (16%) from measured ones on average, and mostly too low.", "formation_energies": "They are VASP's, all lowered by 0.03 eV, which is our DFT code's difference from it on single points at a charge of +2, each with its own elements. That is because VASP's PAW files here are lighter."}, "values": {"host_band_gap_in_HSE06_eV": 0.72, "stable_charges": [3, 2, 1, 0], "further_charges_may_be_stable": true, "transition_levels": [{"charges": "+3/+2", "above_valence_band_eV": 0.06, "below_conduction_band_eV": 0.66}, {"charges": "+2/+1", "above_valence_band_eV": 0.7, "below_conduction_band_eV": 0.02}, {"charges": "+1/0", "above_valence_band_eV": null, "below_conduction_band_eV": null}], "formation_energy_with_fermi_level_at_valence_band_top_eV": {"+3": 0.69, "+2": 0.75, "+1": 1.46, "0": null}, "formation_energy_with_fermi_level_in_mid_gap_eV": 1.47, "growth_for_these_energies": {"favours_the_defect": "most", "chemical_potentials_from_elements_at_0_K_eV": {"Fe": 0.0}, "in_equilibrium_with": ["elemental Fe"]}, "unpaired_electrons": {"+3": 5, "+2": 4, "+1": 3}}, "bader_charges": {"method": "Bader's partition of r²SCAN+rVV10's density in our DFT code, on VASP's structures and spins, in units of e. They are usually much smaller than formal charges.", "by_the_cell's_charge": {"+3": {"guest": 0.98, "nearest_neighbours": [{"element": "Se", "count": 4, "mean_charge": -0.89, "in_the_perfect_crystal": -0.96}]}, "+2": {"guest": 0.83, "nearest_neighbours": [{"element": "Pb", "count": 1, "mean_charge": 0.89, "in_the_perfect_crystal": 0.96}, {"element": "Se", "count": 4, "mean_charge": -0.93, "in_the_perfect_crystal": -0.96}]}, "+1": {"guest": 0.64, "nearest_neighbours": [{"element": "Pb", "count": 3, "mean_charge": 0.87, "in_the_perfect_crystal": 0.96}, {"element": "Se", "count": 4, "mean_charge": -0.94, "in_the_perfect_crystal": -0.96}]}}}, "second_code": {"method": "Our DFT code repeated the stable states in r²SCAN+rVV10 as single points on VASP's structures and spins, with its own PAW files and its own energies of the elements. It then searched each for a lower electronic state, with the spin free and the atoms held. The structures, the band edges, any change in a larger supercell and any hydrogen-like estimate are taken from the first calculation, so those aren't checked.", "levels_above_valence_band": {"(+3/+2)": {"VASP_eV": 0.06, "dft_eV": 0.06, "difference_as_percent_of_the_gap": -0.8}, "(+2/+1)": {"VASP_eV": 0.7, "dft_eV": 0.72, "difference_as_percent_of_the_gap": 1.5}}, "formation_energy_from_the_elements_in_mid_gap": {"VASP_eV": 1.51, "dft_eV": 1.47, "difference_as_percent": -2.2}, "search_by_charge": {"+3": "It found no state more than 0.05 eV lower.", "+2": "It found no state more than 0.05 eV lower.", "+1": "It found no state more than 0.05 eV lower."}}}, "HSE06": {"method": {"name": "HSE06 supercell at one k-point, with the atoms relaxed from where r²SCAN+rVV10 left them after a search in PBEsol, and corrected for its size, with r²SCAN+rVV10's changes of energy in a larger supercell of 128 atoms at four k-points", "program": "Our DFT code, after the semilocal runs in VASP 6.6.1, with our own scripts for the search, the relaxations and the size correction", "known_error": "As it's run here, against 9 measured levels of interstitials (all in Si or Ge), this method was 0.13 eV off on average, or 12% of the gap (28% at worst), where guessing mid-gap is 26% off. Any that it didn't find in the gap (2) count as at its edge. That missed our pass mark, since it lacked over a fifth of the levels. It gave no value for 1 more. For impurities of all sorts it missed our pass mark in Ge, since it lacked over a fifth of the levels and it often mistook the change from one guest to another: 30 levels were 24% of the gap off on average, and mostly too high. The tests of the method as it's run here weren't blind: the calculation, and our rules for which values count, were refined after results on those cases had been seen, though nothing was fitted to them."}, "values": {"host_band_gap_eV": 0.72, "stable_charges": null, "transition_levels": [{"charges": "+2/+1", "above_valence_band_eV": null, "below_conduction_band_eV": null}, {"charges": "+1/0", "above_valence_band_eV": null, "below_conduction_band_eV": null}]}}, "DD-RSH-CAM": {"method": {"name": "DD-RSH-CAM supercell at one k-point, with the atoms relaxed from where r²SCAN+rVV10 left them after a search in PBEsol, and also from where the other hybrid did, and corrected for its size, with r²SCAN+rVV10's changes of energy in a larger supercell of 128 atoms at four k-points", "program": "Our DFT code, after the semilocal runs in VASP 6.6.1, with our own scripts for the search, the relaxations and the size correction", "known_error": "As it's run here, against 9 measured levels of interstitials (all in Si or Ge), this method was 0.23 eV off on average, or 20% of the gap (54% at worst), and mostly too high, where guessing mid-gap is 26% off. Any that it didn't find in the gap (2) count as at its edge. That missed our pass mark, since it lacked over a fifth of the levels. It gave no value for 1 more. For impurities of all sorts it missed our pass mark in Ge, since it lacked over a fifth of the levels and it often mistook the change from one guest to another: 30 levels were 23% of the gap off on average, and mostly too high. The tests of the method as it's run here weren't blind: the calculation, and our rules for which values count, were refined after results on those cases had been seen, though nothing was fitted to them."}, "values": {"host_band_gap_eV": 0.54, "stable_charges": null, "transition_levels": [{"charges": "+2/+1", "above_valence_band_eV": null, "below_conduction_band_eV": null}, {"charges": "+1/0", "above_valence_band_eV": null, "below_conduction_band_eV": null}]}}}, "agreement": "This defect has settled charges or levels only in r²SCAN+rVV10, so no other functional confirms them.", "formation_energy_from_the_elements_in_mid_gap": {"about": "The guest comes from its element at 0 K, and any atom that it replaces returns to its own, so no compound limits their chemical potentials. The Fermi level is in the middle of HSE06's gap, and each method has its own lowest charge there. The elements have r²SCAN's structures and magnetic orders in each method, but for weak moments and moves worth under 0.05 eV, and any change that r²SCAN found in a larger supercell is added in each. Unless it's noted otherwise, the r²SCAN and rev-vdW-DF2 values are VASP's, shifted by our DFT code's difference from it on single points in r²SCAN. The HSE06 value comes from the same code and supercells as its levels, with no dispersion forces. The rev-vdW-DF2 value comes from single points in VASP on r²SCAN's structures and spins, at each charge within 0.5 eV of the lowest in r²SCAN. HSE06's and rev-vdW-DF2's formation energies haven't been checked against measurements.", "r²SCAN+rVV10": {"program": "VASP, shifted towards our DFT code", "charge": 2, "energy_eV": 1.47}, "HSE06": {"no_value": "It isn't settled in this method."}, "rev-vdW-DF2": {"program": "VASP, shifted towards our DFT code", "charge": 2, "energy_eV": 1.78}, "agreement": {"on_the_sign": "they agree", "spread_eV": 0.31, "spread_as_percent_of_the_mean_size": 19}}, "explaining_quantities": {"about": "These are for the first supercell, and the charges that came out stable, except those whose energy is only an estimate. Each functional relaxes from the last one's structure, and stops once it's predicted to gain under 8 meV more (16 in r²SCAN, after its first step), so distances may be a few hundredths of an Å off its own minimum, or still the last one's. One k-point can split bonds that should be equal, by as much as 6% for a soft centre in a narrow gap, and so a splitting of that size doesn't show a real distortion. A guest's move off its site may be false too. Orbitals are Kohn–Sham ones at the supercell's one k-point, which misses the band edges, and count from that functional's own valence-band top with no correction for the cell's charge, so they aren't transition levels. The nearest atoms needn't all be bonded.", "host_band_edges_on_r²SCAN+rVV10's_structure_with_the_mean_potentials_aligned": {"r²SCAN+rVV10": {"valence_band_top_eV": 0.0, "conduction_band_bottom_eV": 0.57}, "HSE06": {"valence_band_top_eV": -0.12, "conduction_band_bottom_eV": 0.6}}, "host_static_permittivity_in_r²SCAN_principal_values": [215.4, 215.4, 215.4], "r²SCAN+rVV10": {"moments_and_shares": "within VASP's atomic spheres", "by_charge": {"+3": {"nearest_atoms_Å": {"Se": [2.43, 2.44, 2.46, 2.46]}, "largest_move_of_a_host_atom_Å": 0.46, "the_cell's_moment_μB": 5, "moment_on_the_guest_μB": 3.56, "highest_filled_orbital": {"eV": -0.39, "percent_on_the_guest": 1}, "lowest_empty_orbital": {"eV": 0.19, "percent_on_the_guest": 81}}, "+2": {"nearest_atoms_Å": {"Se": [2.46, 2.47, 2.49, 2.63], "Pb": [2.9, 3.05]}, "largest_move_of_a_host_atom_Å": 0.42, "the_cell's_moment_μB": 4, "moment_on_the_guest_μB": 3.27, "highest_filled_orbital": {"eV": -0.07, "percent_on_the_guest": 76}, "lowest_empty_orbital": {"eV": 0.67, "percent_on_the_guest": 65}}, "+1": {"nearest_atoms_Å": {"Se": [2.41, 2.53, 2.63, 2.72], "Pb": [2.86, 2.9, 2.94]}, "largest_move_of_a_host_atom_Å": 0.4, "the_cell's_moment_μB": 3, "moment_on_the_guest_μB": 2.94, "highest_filled_orbital": {"eV": 0.27, "percent_on_the_guest": 65}, "lowest_empty_orbital": {"eV": 0.85, "percent_on_the_guest": 3}}}}, "HSE06": {"moments_and_shares": "Hirshfeld's and Voronoi's, in our DFT code", "by_charge": {"+2": {"is_settled": false, "nearest_atoms_Å": {"Se": [2.5, 2.53, 2.55, 2.57], "Pb": [2.99, 3.04, 3.05, 3.06]}, "largest_move_of_a_host_atom_Å": 0.41, "the_cell's_moment_μB": 4, "moment_on_the_guest_μB": 3.45, "highest_filled_orbital": {"eV": -0.42, "percent_on_the_guest": 1}, "lowest_empty_orbital": {"eV": 0.99, "percent_on_the_guest": 4}}}}, "DD-RSH-CAM": {"moments_and_shares": "Hirshfeld's and Voronoi's, in our DFT code", "by_charge": {"+2": {"is_settled": false, "nearest_atoms_Å": {"Se": [2.55, 2.56, 2.57, 2.57], "Pb": [3.02, 3.03, 3.06, 3.08]}, "largest_move_of_a_host_atom_Å": 0.41, "the_cell's_moment_μB": 4, "moment_on_the_guest_μB": 3.66, "highest_filled_orbital": {"eV": -0.45, "percent_on_the_guest": 1}, "lowest_empty_orbital": {"eV": 0.8, "percent_on_the_guest": 2}}}}}, "structure": {"host": {"relaxed_in": "r²SCAN+rVV10", "relaxed_by": "our DFT code", "cell": {"a": 6.141}, "sites": [["Pb", "4a", 0, 0, 0], ["Se", "4b", 0.5, 0.5, 0.5]], "starting_structure": "a measured one from the Crystallography Open Database"}, "defect_in_r²SCAN+rVV10": {"supercell_vectors_Å": [[9.211, 0.0, -9.211], [0.0, 9.211, -9.211], [9.211, 9.211, 0.0]], "the_16_nearest_atoms_from_the_guest_by_charge_Å": {"+3": [["Se", -1.42, -1.37, -1.42], ["Se", 1.43, -1.35, 1.43], ["Se", 1.42, 1.42, -1.42], ["Se", -1.42, 1.42, 1.42], ["Pb", 1.75, 1.83, 1.75], ["Pb", -1.82, -1.8, 1.71], ["Pb", 1.71, -1.8, -1.82], ["Pb", -1.81, 1.78, -1.81], ["Pb", 1.49, -4.61, 1.48], ["Pb", 1.49, -1.54, 4.58], ["Pb", 4.59, -1.54, 1.49], ["Pb", 4.57, 1.54, -1.59], ["Pb", -1.59, 1.54, 4.57], ["Pb", 1.47, 4.6, -1.6], ["Pb", -1.6, 4.6, 1.47], ["Se", 4.64, -1.51, -1.53]], "+2": [["Se", -1.34, -1.32, -1.58], ["Se", -1.34, 1.55, 1.37], ["Se", 1.61, -1.3, 1.38], ["Se", 1.57, 1.44, -1.54], ["Pb", -1.68, -1.75, 1.59], ["Pb", 1.83, 1.87, 1.56], ["Pb", 1.79, -1.65, -1.88], ["Pb", -1.63, 1.82, -1.88], ["Se", -1.41, -1.45, 4.52], ["Pb", -1.47, 1.6, 4.46], ["Pb", 1.6, -1.48, 4.46], ["Se", -4.54, -1.44, 1.43], ["Pb", 1.61, -4.52, 1.37], ["Pb", -4.54, 1.62, 1.39], ["Se", -1.4, -4.63, 1.43], ["Se", -4.54, 1.6, -1.64]], "+1": [["Se", -1.26, 1.52, 1.39], ["Se", -1.23, -1.49, -1.63], ["Se", 1.75, -1.45, 1.32], ["Se", 1.73, 1.37, -1.6], ["Pb", -1.55, -1.83, 1.56], ["Pb", 1.89, 1.64, 1.46], ["Pb", -1.48, 1.67, -1.91], ["Pb", 1.82, -1.69, -1.84], ["Pb", -4.44, 1.5, 1.33], ["Pb", -1.36, 1.49, 4.44], ["Se", -4.43, -1.56, 1.39], ["Se", -1.27, -1.56, 4.5], ["Se", -4.42, 1.48, -1.68], ["Pb", 1.73, -1.58, 4.38], ["Pb", -1.37, 4.6, 1.31], ["Pb", -4.43, -1.6, -1.76]]}}}, "notes": {"on all the methods": ["Charges from +4 to 0 were calculated, in a supercell of 54 atoms whose images lie 13.0 Å apart. There, at one mean-value k-point, away from Γ, VASP relaxed 111 defect structures with PBEsol, and then, with r²SCAN+rVV10, the best at each charge that the defect held. A relaxation stops, often at its first step in the second functional, once it is predicted to gain under 4 meV more in the first or 8 meV in the second (16 after its first step), and that gain is counted. One that runs out of steps may have up to 50 meV left. The size correction (after Kumagai and Oba) uses a static permittivity of over 200. Of the structures in PBEsol, 80 began from random places, at charges of +3, +2, +1 and 0. An earlier best structure at each such charge was also relaxed further in PBEsol, towards a tolerance of 0.2 meV. Where PBEsol left other forms near the best there, the lowest few were relaxed in r²SCAN+rVV10 too. Last, two in PBEsol began from the best structure of a nearby charge. That stage found no clearly lower state that is counted. Since the first supercell's size can decide between close structures, three more of them, at a charge of +1, were relaxed in r²SCAN+rVV10 in a larger one too. No clearly lower state came of that.", "Only its likeliest places and some random ones were calculated, so a lower one may have been missed.", "A guest that takes a host atom's site, and leaves that atom between the others, can count as this defect too, but the search often misses such forms. The values aren't compared with those of the two as separate defects, which may cost less.", "Only the nearest neighbours are listed, so longer bonds may be left out.", "Every value leaves out spin–orbit coupling, which in r²SCAN+rVV10 narrows the host's gap by 0.54 eV (95%).", "The host was relaxed with its symmetry kept. On a coarser k-mesh that both codes took, VASP's gap with the supercell's PAW files differs from our DFT code's in HSE06 by +0.020 eV (+2.7%), and in DD-RSH-CAM by +0.061 eV (+11.4%). The conduction-band bottom is set by our DFT code's gap, so depths below it from VASP's cells would change by as much against VASP's own.", "DD-RSH-CAM's share of exact exchange comes from the electronic permittivity in r²SCAN, and wasn't made self-consistent. Fitted to the screening in the random-phase approximation on r²SCAN's bands, its inverse range is 1.19 Å⁻¹.", "Spin–orbit coupling closes the host's gap in r²SCAN, or nearly does, and may invert its bands, so that gap's change may understate how far the edges move.", "The search can still miss a lower structure. In 91 settled defects of a random sample, twelve further random starting structures at each charge that they held lowered the least energy at some Fermi level by over 0.1 eV in 11, in r²SCAN's first supercell. The median of those falls was 0.4 eV (17% of the gap), and the largest 1.9 eV. Counting unstable charges too, 27 of 424 states fell by over 0.1 eV. This record's search had one more round than was tested there, and how often that still misses a structure wasn't measured.", "To scale any error here, 0.1 eV is 14% of this crystal's gap in HSE06. The tests and other runs of ours that the methods' notes cite mostly used earlier builds of the programs."], "on r²SCAN+rVV10": ["Aligned by the mean electrostatic potential, HSE06's valence-band top lies 0.12 eV below r²SCAN+rVV10's, and its conduction-band bottom 0.03 eV above r²SCAN+rVV10's, whose gap is 0.57 eV with the supercell's settings. Unless it is said below, a deep level stays put while those edges move, so its depth changes by that edge's shift.", "With r²SCAN+rVV10, VASP also relaxed the states that are stable or nearly so in a larger supercell, of 128 atoms whose images lie 17.4 Å apart, and corrected them likewise. That changed their energies by +0.02 eV at +3, +0.02 eV at +2, +0.17 eV at +1 and +0.23 eV at 0. In that cell they and the perfect crystal were last relaxed with four k-points in place of one, which by itself changed their energies by up to 0.01 eV, except that a state with a trapped or a widely spread carrier kept one, and takes that change from a state without it. The results include those changes, while the structures are the first cell's. Any other charge takes the change of the nearest one that was repeated. Counting from the valence-band top, the first cell alone gave (+3/+2) at 0.06 eV; (+2/+1) at 0.55 eV; (+1/0) not settled. A still larger cell might move (+2/+1) by up to as much again, either way.", "The level (+1/0) isn't given: a further electron may well be held like the one before it, but this method can't show how deeply. It isn't known whether the defect can turn negative.", "At a charge of +2, with four unpaired electrons and 89% of the atoms' spin on one Fe, it has 4 Se at 2.46 to 2.63 Å and 1 Pb at 2.90 Å. At a charge of +1, with three unpaired electrons and 93% of the atoms' spin on one Fe, it has 4 Se at 2.41 to 2.72 Å and 3 Pb at 2.86 to 2.94 Å. At a charge of +3, with five unpaired electrons and 81% of the atoms' spin on one Fe, it has 4 Se at 2.43 to 2.46 Å.", "Where Fe has a partly filled d or f shell, its levels are less sure, since r²SCAN misplaces such a shell. That near the valence-band top, and at so high a charge, (+3/+2) may not lie in the gap at all, given the error of the correction for the cell's size.", "These further numbers aren't settled. By r²SCAN+rVV10's own states, at +4, +3, +2, +1 and 0, (+1/0) lies 0.33 eV inside the conduction band. A carrier in a wide orbital is counted from its band edge there, and moves with it from r²SCAN to HSE06. The energy of so spread an electron depends on the cell. At its one k-point, the perfect crystal's lowest empty level lies 0.33 eV above the conduction-band bottom.", "These numbers aren't settled, and are only for information. With the Fermi level at the valence-band top, the formation energy came out at 2.18 eV or less at a charge of 0. A bound isn't a run's energy, but that of the next charge with a weakly bound carrier added.", "No formation energy is given at a charge of +4, where the spin that lay lowest in PBEsol had some of its charge in a band, so that the one that was kept may be an excited state.", "The level (+3/+2) lies inside r²SCAN's own valence band, and would leave the gap if it moved with that edge to HSE06's.", "The chemical potentials rest on energies at 0 K in r²SCAN+rVV10, by our DFT code, of the elements, the host and any competing phases, each relaxed within its symmetry and searched for lower magnetic states in small cells. Those phases were picked from lists of known and predicted crystals by earlier calculations and learned potentials' estimates, so one may have been missed. Unmeasured cells that seem to be only the host with a little of the guest weren't counted."], "on HSE06": ["Our DFT code then relaxed the perfect cell and seven of the defect's structures in HSE06, on the same lattice but without dispersion forces. The perfect cell's atoms hardly moved. The valence-band top is the perfect cell's highest level, moved by HSE06's step from its k-point to the true top, and the gap of 0.7 eV is HSE06's by our DFT code.", "At each structure's end our DFT code searched for a lower electronic state, with the net spin free. The atoms were held in that search, so it can miss a state that is lower only once they have moved. At a charge of +4 it found a state 1.67 eV lower, with a net moment of 4.0 μB, which isn't counted, since a carrier is in a band or a wide orbital there, which gains too much by exchange with itself in so small a cell.", "With r²SCAN+rVV10, VASP also relaxed the states that are stable or nearly so in a larger supercell, of 128 atoms whose images lie 17.4 Å apart, and corrected them likewise. That changed their energies by +0.02 eV at +3, +0.02 eV at +2, +0.17 eV at +1 and +0.23 eV at 0. In that cell they and the perfect crystal were last relaxed with four k-points in place of one, which by itself changed their energies by up to 0.01 eV, except that a state with a trapped or a widely spread carrier kept one, and takes that change from a state without it. HSE06 wasn't run in that cell, and its energies at those charges are given the same changes. A still larger cell might move a level by up to as much again, either way. Any other charge takes the change of the nearest one that was repeated.", "As the Fermi level rises through the gap, the defect's charge seems to go from +2 to +1, then 0. (+2/+1) isn't settled: at a charge of +1, a further electron may well be held like the one before it, but this method can't show by how much. (+1/0) isn't settled: at a charge of +1, a further electron may well be held like the one before it, but this method can't show by how much. It isn't known whether the defect can turn negative.", "Counting from the valence-band top, the study from r²SCAN+rVV10's energies, in the same gap, has (+3/+2) at 0.06 eV; (+2/+1) at 0.71 eV; (+1/0) not settled.", "At a charge of +2, with four unpaired electrons and 86% of the atoms' spin on one Fe, it has 4 Se at 2.50 to 2.57 Å and 2 Pb at 2.99 to 3.04 Å.", "The defect's own relaxation in HSE06 gained 0.03 eV at +4, 0.01 eV at +3, 0.04 eV at +2, 0.02 eV at +1 and 0.05 eV at 0.", "Where Fe has a partly filled d or f shell, its levels are less sure, since its starting structures and spins come from semilocal functionals, and a hybrid too can misplace such a shell.", "These further numbers aren't settled. By HSE06's own states, at +4, +3, +2, +1 and 0, (+2/+1) lies 0.23 eV inside the conduction band, and (+1/0) lies 0.25 eV inside the conduction band. The energy of so spread an electron depends on the cell. At its one k-point, the perfect crystal's lowest empty level lies 0.36 eV above the conduction-band bottom, and the electron gains up to 0.08 eV by exchange with itself."], "on DD-RSH-CAM": ["Our DFT code then relaxed the perfect cell and eight of the defect's structures in DD-RSH-CAM, on the same lattice but without dispersion forces. The perfect cell's atoms hardly moved. The valence-band top is the perfect cell's highest level, moved by DD-RSH-CAM's step from its k-point to the true top, and the gap of 0.5 eV is DD-RSH-CAM's by our DFT code. DD-RSH-CAM's share of exact exchange falls from 100% at short range to 6% at long range, which is the inverse of the crystal's electronic permittivity, and is half way between at 0.4 Å.", "At each structure's end our DFT code searched for a lower electronic state, with the net spin free. The atoms were held in that search, so it can miss a state that is lower only once they have moved. At a charge of 0 the state that counts is that search's, with four unpaired electrons, and lies 0.10 eV below the state with two unpaired electrons from which the search began, which is part of its gain on relaxing.", "At a charge of +1 the defect was also relaxed from the structure and spin that it has in HSE06, which gave no clearly lower state that it holds tightly.", "With r²SCAN+rVV10, VASP also relaxed the states that are stable or nearly so in a larger supercell, of 128 atoms whose images lie 17.4 Å apart, and corrected them likewise. That changed their energies by +0.02 eV at +3, +0.02 eV at +2, +0.17 eV at +1 and +0.23 eV at 0. In that cell they and the perfect crystal were last relaxed with four k-points in place of one, which by itself changed their energies by up to 0.01 eV, except that a state with a trapped or a widely spread carrier kept one, and takes that change from a state without it. DD-RSH-CAM wasn't run in that cell, and its energies at those charges are given the same changes. A still larger cell might move a level by up to as much again, either way. Any other charge takes the change of the nearest one that was repeated.", "As the Fermi level rises through the gap, the defect's charge seems to go from +2 to +1, then 0. (+2/+1) isn't settled: at a charge of +1, a further electron may well be held like the one before it, but this method can't show by how much. (+1/0) isn't settled: at a charge of +1, a further electron may well be held like the one before it, but this method can't show by how much. It isn't known whether the defect can turn negative.", "Counting from the valence-band top, the study from r²SCAN+rVV10's energies, in HSE06's gap of 0.7 eV, has (+3/+2) at 0.06 eV; (+2/+1) at 0.71 eV; (+1/0) not settled. That puts (+3/+2) 0.66 eV and (+2/+1) 0.01 eV below HSE06's conduction-band bottom.", "At a charge of +2, with four unpaired electrons and 92% of the atoms' spin on one Fe, it has 4 Se at 2.56 Å and 4 Pb at 3.02 to 3.08 Å.", "In DD-RSH-CAM some of the charge is in a band at a charge of +4, so that state is left out.", "The defect's own relaxation in DD-RSH-CAM gained 0.01 eV at +3, 0.10 eV at +2, 0.29 eV at +1 and 0.33 eV at 0.", "Where Fe has a partly filled d or f shell, its levels are less sure, since its starting structures and spins come from semilocal functionals, and a hybrid too can misplace such a shell.", "These further numbers aren't settled. By DD-RSH-CAM's own states, at +4, +3, +2, +1 and 0, (+1/0) lies 0.21 eV inside the conduction band, and (+2/+1) lies 0.26 eV inside the conduction band. The energy of so spread an electron depends on the cell. At its one k-point, the perfect crystal's lowest empty level lies 0.36 eV above the conduction-band bottom, and the electron gains up to 0.10 eV by exchange with itself."]}, "run_times": ["HSE06 single point, with a search for lower states, in our DFT code (54 atoms): 526 s on 8 vCPUs (AMD EPYC).", "HSE06 relaxation, with a search for lower states, in our DFT code, 8 runs (54 to 55 atoms): 177 to 4,059 s each on 8 vCPUs (AMD EPYC, Intel Xeon).", "HSE06 band edges of the host in our DFT code (2 atoms): 6 s on 16 vCPUs (AMD EPYC).", "DD-RSH-CAM single point, with a search for lower states, in our DFT code (54 atoms): 968 s on 8 vCPUs (Intel Xeon).", "DD-RSH-CAM relaxation, with a search for lower states, in our DFT code, 9 runs (54 to 55 atoms): 617 to 23,423 s each on 8 vCPUs (Intel Xeon).", "DD-RSH-CAM band edges of the host in our DFT code (2 atoms): 7 s on 16 vCPUs (AMD EPYC).", "HSE06 single point of a reference in our DFT code (1 atoms): 43 s on 8 vCPUs (AMD EPYC).", "r²SCAN+rVV10 single point, with a search for lower states, in our DFT code, 4 runs (54 to 55 atoms): 74 to 808 s each on 8 vCPUs (Intel Xeon).", "r²SCAN+rVV10 single point of a reference in our DFT code (1 atoms): 4 s on 8 vCPUs (AMD EPYC)."]}